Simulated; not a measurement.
{"formula": "Li3BO3", "space_group": "P2_1/c", "property": "the electronic and static permittivities, Born charges and optical vibrations at Γ", "method": {"name": "the dielectric response, starting from the crystal as relaxed in B3LYP", "program": "our DFT code", "run_in": "B3LYP", "as_run": ["Our DFT code calculated the response to a field and the vibrations at Γ by perturbation theory in B3LYP, for the relaxed crystal. The force constants come from a coarser k-mesh than usual, and are corrected by the change that r²SCAN shows between the two."], "by_quantity": ["birefringence: B3LYP, of the electrons alone, at long wavelengths; in size", "refractive index: B3LYP, of the electrons alone, at long wavelengths"], "in_general": "Perturbation theory gives the electronic permittivity and, except in most magnets, the Born charges. Where it can't take the ground state's functional, another stands in. Harmonic vibrations give the ions' part. Against measurements, r²SCAN's electronic permittivity was typically 5% off (HSE06's 2%), at worst 31% high or 66% low, and the top frequency 3%. Across 120 crystals, r²SCAN's static permittivity was typically 4% off below 20, and 21% above. Our DFT code gives the electrons' response and force constants. A repeat uses VASP. Our own scripts take slopes where runs give only forces or Berry phases, impose symmetry and sum rules, find the modes, and apply Gonze and Lee's formulas."}, "notes": ["Our DFT code calculated the response to a field and the vibrations at Γ by perturbation theory in B3LYP, for the relaxed crystal. The force constants come from a coarser k-mesh than usual, and are corrected by the change that r²SCAN shows between the two."], "values": {"electronic_permittivity": 2.45, "static_permittivity": 7.0, "refractive_index": 1.566, "birefringence": 0.075, "lowest_optical_vibration_at_Γ_in_cm⁻¹": 123, "highest_vibration_at_Γ_without_the_longitudinal_shift_in_cm⁻¹": 1384, "highest_vibration_at_Γ_with_the_longitudinal_shift_in_cm⁻¹": 1402}, "structure": {"cell": {"a": 3.275, "b": 9.152, "c": 8.35, "beta": 101.7}, "sites": [["Li", "4e", 0.0104, 0.2286, 0.4841], ["Li", "4e", 0.2248, 0.0239, 0.8885], ["Li", "4e", 0.4062, 0.5725, 0.8675], ["B", "4e", 0.301, 0.1868, 0.2449], ["O", "4e", 0.1442, 0.1721, 0.7192], ["O", "4e", 0.2692, 0.094, 0.1123], ["O", "4e", 0.4673, 0.1382, 0.4002]], "relaxed_in": "B3LYP", "starting_structure": "a measured one from the Crystallography Open Database"}, "notes_on_the_results": {"notes": ["Electronic permittivity ε∞, with the ions held: 2.47 along b, and from 2.33 to 2.56 in the plane of a and c, with a mean of 2.45. Well below the gap and above the vibrations, the mean gives a refractive index of 1.566, and the birefringence is 0.075.", "Born charges in e, as means over directions, with their range over an element's sites: Li +0.99 to +1.05, B +1.91, O −1.66 to −1.64.", "Static permittivity, with the ions free and the cell held: 6.41 along b, and from 5.54 to 8.93 in the plane of a and c, with a mean of 6.96. Of the 4.51 that the ions add to the mean, 0.62 comes from the vibration at 197 cm⁻¹ (kinetic energy 55% O and 44% Li), 0.59 from that at 463 cm⁻¹ (84% Li and 15% O) and 0.55 from that at 381 cm⁻¹ (81% Li and 15% O). The polar vibrations' mean frequency, weighted by what each adds and taken over inverse squares, is 321 cm⁻¹. That leaves out those under 183 cm⁻¹, which together add only 0.08.", "Optical vibrations at Γ, without the longitudinal shift, run from 123 to 1384 cm⁻¹, and number 81. The lowest one's kinetic energy is 67% O and 30% Li, and the highest one's 72% B and 28% O. With the field that a long polar wave brings, the highest frequency in any direction is 1402 cm⁻¹."]}, "run_times": {"this_calculation": ["Our DFT code, B3LYP DFPT Γ-point phonons with their ground state (28 atoms, 20 k-points): 23 min on 16 vCPUs (AMD EPYC).", "Our DFT code, r²SCAN DFPT Γ-point phonons with their ground state, 2 runs (28 atoms): 46 s (20 k-points) and 69 s (48 k-points) on 16 vCPUs (Intel Xeon).", "Our DFT code, B3LYP single point (28 atoms, 12 k-points): 8 s on 16 vCPUs (AMD EPYC).", "Our DFT code, B3LYP DFPT permittivity and Born charges with their ground state (28 atoms, 12 k-points): 3.1 min on 16 vCPUs (AMD EPYC).", "Together these used 7.4 vCPU-hours."]}}